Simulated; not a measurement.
{"formula": "C4H6CdClN2O4P", "space_group": "P-1", "property": "band gap", "method": {"name": "HSE06, without phonons or spin–orbit coupling, but for the values that name the coupling", "program": "dft"}, "notes": ["Coordinates of k are in the reciprocal axes of the conventional cell."], "structure": {"cell": {"a": 5.633, "b": 6.894, "c": 11.432, "alpha": 78.14, "beta": 76.51, "gamma": 72.62}, "sites": [["Cd", "2i", 0.0014, 0.4657, 0.1793], ["C", "2i", 0.3172, 0.0641, 0.74], ["C", "2i", 0.3094, 0.9882, 0.1395], ["C", "2i", 0.4823, 0.1131, 0.2611], ["C", "2i", 0.4923, 0.1885, 0.8599], ["P", "2i", 0.4611, 0.3178, 0.3444], ["O", "2i", 0.0825, 0.7863, 0.4516], ["O", "2i", 0.2759, 0.6617, 0.6649], ["O", "2i", 0.2666, 0.5023, 0.2945], ["O", "2i", 0.3668, 0.2422, 0.4807], ["N", "2i", 0.3049, 0.2139, 0.8004], ["N", "2i", 0.2977, 0.1383, 0.1993], ["H", "2i", 0.1675, 0.7499, 0.5218], ["H", "2i", 0.1675, 0.6799, 0.3992], ["H", "2i", 0.1606, 0.0109, 0.0888], ["H", "2i", 0.164, 0.0817, 0.6932], ["H", "2i", 0.1815, 0.2329, 0.5036], ["H", "2i", 0.483, 0.3096, 0.9093], ["Cl", "2i", 0.1919, 0.6619, 0.9723]], "relaxed_in": "r²SCAN+rVV10", "starting_structure": "a measured one from the Crystallography Open Database"}, "values": {"band_gap_eV": 4.22, "gap_type": "indirect", "valence_top_at": "Γ", "conduction_bottom_at": "zone-boundary point k = (0.5, 0.5, 0)", "least_direct_gap_eV": 4.26, "least_direct_gap_at": "Γ", "band_gap_with_spin_orbit_eV": 4.22}, "ground_state": {"method": "r²SCAN+rVV10", "program": "dft", "energy_above_hull_meV_per_atom": 207, "band_gap_eV": 3.18, "magnetic_order": "none"}, "notes_on_the_results": {"notes": ["Spin–orbit coupling doesn't change the gap in r²SCAN on this structure, and so is taken not to change HSE06's."], "on_the_method": {"known_error": "In our tests on crystals other than halides to which it gave 4 to 6 eV, HSE06 missed 14 measured band gaps by 0.4 eV on average, nearly always too narrow, and 28 edges of absorption by as much, either way."}}, "run_times": {"this_property": ["HSE06 single point with band energies (38 atoms, 18 k-points, bands at 8 k-points): 45 s on 16 vCPUs (AMD EPYC).", "r²SCAN single point, 2 runs (38 atoms): 7 s (24 k-points) and 16 s (105 k-points) on 16 vCPUs (AMD EPYC).", "r²SCAN single point with band energies, 3 runs (38 atoms, 24 k-points): from 8 s (bands at 15 k-points) to 21 s (bands at 108 k-points) on 16 vCPUs (AMD EPYC), summing to 46 s.", "r²SCAN+SOC single point with band energies (38 atoms, 24 k-points, with a search for the band edges over many further k-points): 41 s on 16 vCPUs (AMD EPYC).", "Together these used 41 vCPU-minutes.", "Of these, the runs added for a study of the band edges with spin–orbit coupling (methods run: r²SCAN, r²SCAN+SOC) used 29 vCPU-minutes.", "A calculation may also rest on runs that weren't added for it."]}}